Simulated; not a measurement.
{"formula": "LaCeMo2O8", "space_group": "I-4", "property": "refractive index and optical absorption", "method": {"name": "r²SCAN+U by independent particles, moved to HSE06's gap, without excitons, local fields, phonons or spin–orbit coupling", "program": "dft", "known_error": "We have no test on magnets, and in our tests on 54 other crystals with direct gaps over 1.2 eV, it missed the refractive index measured below the gap by 3% on average."}, "notes": ["Spin–orbit coupling, which is left out, splits a partly filled f shell, and may change the gap and this spectrum markedly.", "The onsets share the error of HSE06's gap. In our one test on a magnet of a 4d or 5d metal HSE06's gap was about 2 eV wider than the measured one, and in 44 magnetic insulators of 3d metals it missed by 0.7 eV on average.", "Coordinates of k are in the reciprocal axes of the conventional cell.", "The remaining notes are on the crystal's structure and ground state.", "The gap in r²SCAN+U may be too narrow, but a U on Mo or W can also open a gap in a crystal that is really a metal.", "r²SCAN+U can choose the wrong magnetic order, or give one to a crystal that really has none."], "caution": "Some of these results are doubtful; see the notes after them.", "structure": {"cell": {"a": 5.392, "c": 11.606}, "sites": [["La", "2a", 0, 0, 0], ["Ce", "2c", 0, 0.5, 0.25], ["Mo", "2b", 0, 0, 0.5], ["Mo", "2d", 0, 0.5, 0.75], ["O", "8g", 0.1555, 0.2527, 0.4205], ["O", "8g", 0.1598, 0.7513, 0.8285]], "relaxed_in": "r²SCAN+U (U = 1 eV on Ce and 2.7 eV on Mo)", "starting_structure": "a calculated one from the Alexandria database"}, "values": {"refractive_index_at_long_wavelengths": 2.19, "electronic_permittivity": 4.78, "refractive_index_at_589_nm": 2.3, "refractive_index_at_589_nm_by_polarisation": {"across c": 2.29, "along c": 2.33}, "birefringence_at_long_wavelengths": 0.061, "birefringence_at_589_nm": 0.047, "abbe_number": null, "onset_of_direct_absorption_at_1_per_μm_eV": 1.85, "onset_above_band_gap_eV": 0.21, "onset_of_direct_absorption_at_10_per_μm_eV": 4.92, "direct_absorption_at_589_nm_per_μm": 3.1, "efficiency_of_an_ideal_solar_cell_0.5_μm_thick_by_direct_absorption_percent": 22.1}, "ground_state": {"method": "r²SCAN+U", "program": "dft", "energy_above_hull_meV_per_atom": 45, "magnetic_order": "ferromagnetic"}, "notes_on_the_results": {"notes": ["Every transition is moved up by 0.98 eV, which makes the least direct gap 1.75 eV, as in HSE06. The band gap in HSE06 is 1.64 eV, and without phonons nothing is absorbed between the two.", "The transition across r²SCAN+U's least direct gap, at the zone-boundary point k = (0, 0, 1), is forbidden or nearly so: its Kane energy 2|p|²/m is under 0.01 eV. No transition at that point up to 3.0 eV higher has a mean Kane energy of 1 eV.", "Some polarisation reaches 1 per μm at 1.83 eV, and at 1.94 eV all of them do, a spread of 0.11 eV. By axis, it is first reached at 1.83 eV across c and 1.94 eV along c.", "Up to 9 eV, the mean ε₂, smoothed by 0.1 eV, has peaks of 0.77 at 2.4 eV and 0.95 at 3.8 eV.", "Light of 589 nm lies above the direct gap, so the index there is the real part of a complex one, which we haven't tested and which can change fast with the wavelength. The mean index doesn't rise from 656 nm to 486, where it is 2.38 and 2.20, so it has no Abbe number.", "Sunlight (AM1.5G) offers 24.5 mA/cm² above the band gap of 1.64 eV, of which a film 500 nm thick on a mirror, with no reflection at its front, absorbs 18.1 by direct transitions. With only the radiative loss of a perfect absorber with that gap, a film's efficiency would be 22.1%. That is as uncertain as the absorption near the edge.", "The shift exceeds the gap that it corrects, so the strength of the absorption near the edge is uncertain. Where that absorption is strong, the index is uncertain too, even at long wavelengths. In a magnet one shift for all transitions is crude, and those within an ion's own shell, which colour many such crystals, are missing. r²SCAN+U misplaces the f levels of La and Ce, so the transitions from or to them are unreliable.", "HSE06 can hold up moments and open a false gap in a compound of a 4d or 5d metal that is really a metal, as many ruthenates and molybdates are."]}, "run_times": {"this_property": ["HSE06 single point (12 atoms, 4×4×4 k-mesh, spin-polarised): 2.4 min on 16 vCPUs (AMD EPYC).", "r²SCAN+U single point with independent-particle optics, 2 runs (12 atoms, 256 k-points, spin-polarised): 35 s (1 k-point for the optics, 50 empty bands) and 3.3 min (71 empty bands, k·p interpolation between the k-points) on 16 vCPUs.", "Together these used 1.7 vCPU-hours."]}}